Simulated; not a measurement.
{"formula": "Sr3Mn2IrO9", "space_group": "P-3m1", "property": "orbital make-up of the electronic states", "method": {"name": "r²SCAN+U (U = 1.7 eV on Mn), with Löwdin's projections of the states", "program": "our DFT code", "known_error": "In our tests on eleven compounds of Cr to Ni, VASP's U, which acts on other orbitals than our DFT code's, gave the d states 1 to 9 points more of the valence edge, in one made the lowest empty state another band's, and moved the d states' centre up by up to 0.4 eV and the anion's p down by up to 0.6 in the five where those were compared, while another choice of orbitals often changes a share by 10 to 60% of itself."}, "notes": ["Our DFT code projects the states on free atoms' orbitals, made orthogonal by Löwdin's method, and our own script averages over energy, so counts and shares are approximate.", "A shell's centre is the mean energy of the middle 80% of its filled states, over all its element's atoms, and its marks are the means around their 10% and 90% points. Its count includes its share of the bonds, so a formally empty shell has one too.", "What a shell has below the lowest energy that is counted, as in the 2s bands of N, O and F, is left out, so its count can be short.", "Energies are from the Fermi level, and states are counted down to −12 eV. A shell may have gaps between its marks, so its centre is a mean and needn't be a level. Weight in a distant band can pull a mark far out, and the centre too.", "The U lowers the filled states of the shell that it acts on and raises the empty ones, so these figures depend on its size.", "Densities of states are of both spins, and are converged to about 5%, except beside narrow peaks and in dips. Those at the Fermi level are averaged over about 0.1 eV, so beside a steep edge they take in its tail.", "The rest of the states lies in shells that aren't named, such as most elements' outer s, or in no orbital, as between the atoms. Most metals' empty p shells aren't projected on, so their neighbours' counts and shares take in part of that weight.", "The empty d shell of Sr is projected on for the shares, and not for the counts.", "The d shell of Sr is wide enough to take in part of the neighbours' states, so its weight at the Fermi level can be too high.", "These states are calculated without spin–orbit coupling, which would split Ir 5d.", "The remaining notes are on the crystal's structure and ground state.", "The magnetic orders were compared without spin–orbit coupling, which is strong on Ir, and can change which is lowest.", "r²SCAN+U can choose the wrong magnetic order, or give one to a crystal that really has none."], "caution": "The crystal's structure or ground state is in some doubt; see the notes after the results.", "values": {"filled_shells": {"Mn 3d": {"electrons_per_atom": 4.9, "centre_eV": -4.09, "lower_mark_eV": -6.2, "upper_mark_eV": -1.1}, "Ir 5d": {"electrons_per_atom": 6.1, "centre_eV": -5.67, "lower_mark_eV": -7.7, "upper_mark_eV": -1.0}, "O 2p": {"electrons_per_atom": 5.1, "centre_eV": -3.64, "lower_mark_eV": -6.7, "upper_mark_eV": -1.5}}, "states_at_the_fermi_level_per_eV_per_atom": 0.28, "mean_states_per_eV_per_atom_in_ranges_from_the_fermi_level": {"−1.5 to 0 eV": 0.32, "−0.3 to 0 eV": 0.14, "0 to 0.3 eV": 0.38, "0 to 1.5 eV": 0.18}, "shares_at_the_fermi_level_percent": {"Ir 5d": 39, "O 2p": 38, "Mn 3d": 15, "Sr 4d": 4, "the rest": 5}, "states_at_the_fermi_level_per_eV_per_atom_of_its_element": {"Sr 4d": 0.051, "Mn 3d": 0.31, "Ir 5d": 1.68, "O 2p": 0.18}}, "structure": {"cell": {"a": 5.53, "c": 6.795}, "sites": [["Sr", "1a", 0, 0, 0], ["Sr", "2d", "1/3", "2/3", 0.3253], ["Mn", "2d", "1/3", "2/3", 0.8424], ["Ir", "1b", 0, 0, 0.5], ["O", "3e", 0.5, 0, 0], ["O", "6i", 0.165, 0.835, 0.6631]], "relaxed_in": "r²SCAN+U (U = 1.7 eV on Mn)", "starting_structure": "a calculated one from the Alexandria database"}, "ground_state": {"method": "r²SCAN+U", "program": "our DFT code", "energy_above_hull_meV_per_atom": 27, "magnetic_order": "ferrimagnetic", "kind_of_order_is_decided_in_this_method": false}, "notes_on_the_results": {"notes": ["Within 1.5 eV of the Fermi level the density of states, per eV and atom and averaged over about 0.1 eV, is highest (1.15) at the lower end of that range. Within 1.5 eV of the Fermi level it is lowest (0.033) at +0.70 eV.", "The remaining notes are on the crystal's structure and ground state.", "The Mn and Ir ions lie on a symmetry axis and, by a rough count from the net moment, may have their d level partly filled, and only parallel spins, which gained nothing by it, were started from a Jahn–Teller distortion that alternates from ion to ion. So r²SCAN+U could have missed a gap that needs such a distortion, or an order of the orbitals or charges.", "The electrons with a U may settle in several states, and this is the lowest that a search found in this cell.", "The crystal comes out as a metal with its U, which suits insulators: a U favours moments, and an order of charges or orbitals that would open a gap can be missed."]}, "run_times": {"this_property": ["Our DFT code, r²SCAN+U single point with density of states, 2 runs (15 atoms, 384 k-points, 1,960-point k-mesh for the density of states, spin-polarised): 46 to 54 s each on 16 vCPUs (AMD EPYC).", "Of these, the runs added for the analysis of the shells (methods run: r²SCAN+U) used 14 vCPU-minutes.", "Of these, the runs added for the analysis of the Fermi level (methods run: r²SCAN+U) used 12 vCPU-minutes.", "A calculation may also rest on runs that weren't added for it."]}}